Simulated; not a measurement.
{"formula": "CaMoON2", "space_group": "P1", "property": "effective masses", "method": {"name": "r²SCAN without spin–orbit coupling or phonons, as the bare bands' conductivity masses, averaged over each edge's carriers at 300 K", "program": "The DFT code and BoltzTraP2 26.3.1", "known_error": "In our tests against HSE06 with spin–orbit coupling, r²SCAN's mean masses were 8% off for the electrons of 12 semiconductors and 13% off for the holes of nine, which were mostly too light."}, "notes": ["A carrier's mass is the harmonic mean over directions.", "The distance to the next band is the least at one k-point, among the states within 0.1 eV of the edge.", "Coordinates of k are in the reciprocal axes of the conventional cell.", "The remaining notes are on the crystal's structure and ground state.", "The gap in r²SCAN is typically 20 to 30% too narrow, by our tests."], "structure": {"cell": {"a": 5.508, "b": 5.554, "c": 9.692, "alpha": 74.82, "beta": 73.49, "gamma": 60.98}, "sites": [["Ca", "1a", 0, 0, 0], ["Ca", "1a", 0.2401, 0.2393, 0.2529], ["Ca", "1a", 0.4877, 0.485, 0.4987], ["Ca", "1a", 0.7493, 0.7793, 0.7349], ["Mo", "1a", 0.0909, 0.1515, 0.6328], ["Mo", "1a", 0.3628, 0.3939, 0.872], ["Mo", "1a", 0.6388, 0.6177, 0.1175], ["Mo", "1a", 0.8747, 0.8537, 0.3674], ["O", "1a", 0.0828, 0.8928, 0.5383], ["O", "1a", 0.5154, 0.0254, 0.5397], ["O", "1a", 0.5585, 0.3616, 0.0539], ["O", "1a", 0.7895, 0.238, 0.3067], ["N", "1a", 0.0189, 0.4741, 0.0367], ["N", "1a", 0.2187, 0.309, 0.7565], ["N", "1a", 0.2257, 0.7038, 0.265], ["N", "1a", 0.31, 0.7349, 0.795], ["N", "1a", 0.4878, 0.9248, 1.0012], ["N", "1a", 0.6793, 0.8013, 0.2671], ["N", "1a", 0.7782, 0.1908, 0.7761], ["N", "1a", 0.9547, 0.4702, 0.5098]], "relaxed_in": "r²SCAN", "starting_structure": "a calculated one from the Open Quantum Materials Database"}, "values": {"electron_mass_mₑ": 1.1, "electron_masses_by_direction_mₑ": {"at 20° from a": 0.62, "at 15° from [10−1]": 1.0, "at 18° from the normal to the ac plane": 7.2}, "electron_density_of_states_mass_mₑ": 2.2, "effective_density_of_conduction_states_at_300_K_per_cm3": 8.3e+19, "conduction_bottom_at": "Γ", "distance_to_the_next_conduction_band_eV": 0.31, "hole_mass_mₑ": 1.2, "hole_masses_by_direction_mₑ": {"at 16° from the normal to the bc plane": 0.75, "at 28° from [01−1]": 0.96, "at 3° from [111]": 21}, "hole_density_of_states_mass_mₑ": 2.3, "effective_density_of_valence_states_at_300_K_per_cm3": 9e+19, "valence_top_at": "zone-boundary point k = (0.5, 0.5, 0)", "distance_to_the_next_valence_band_eV": 0.24}, "ground_state": {"method": "r²SCAN", "program": "dft", "energy_above_hull_meV_per_atom": 89, "magnetic_order": "none"}, "run_times": {"this_property": ["r²SCAN single point with band energies, 5 runs (20 atoms, 32 k-points): from 17 s (bands at 122 k-points) to 49 s (bands at 304 k-points) on 16 vCPUs (AMD EPYC), summing to 2.6 min.", "r²SCAN single point with band energies (20 atoms, 32 k-points, bands at 1 k-point): 16 s on 4 vCPUs (AMD EPYC).", "BoltzTraP2, band interpolation and Boltzmann transport (20 atoms, 5 bands, 655 irreducible k-points): 12 s on 4 vCPUs (AMD EPYC).", "Together these used 43 vCPU-minutes."]}}